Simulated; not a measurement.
{"fragment": "CH3C(C)C(C)(CH3)O", "formula": "C6H6O", "face": "Ru(0001)", "about": "Part of a network of reactions for the thermal atomic layer deposition of Ru on itself. The slab was cut from the crystal at rev-vdW-DF2's lattice (a = 2.711, c = 4.276 Å), and is 6.4 Å thick, with its lowest 50% of atoms held. In rev-vdW-DF2's tests of this slab with Cl, CO and an adatom, a finer k-mesh than the energies' moved an energy of adsorption by up to 0.01 eV (0.5%), a wider cell (where the site was the same) by 0.01 eV (0.6%), and more held layers by 0.07 eV (3.3%), where the percentages are of those energies' mean size.", "method": "Plane-wave PAW DFT. rev-vdW-DF2 made the structures and vibrations, from starts that learned potentials proposed, and r²SCAN+rVV10, optB88-vdW and RPBE are single points on those structures. optB88-vdW is close kin to rev-vdW-DF2, so their agreement shows little, and RPBE has no dispersion, so it binds large fragments too weakly. A star marks what is adsorbed. Each fragment is alone in its cell on a clean face, where a film that grows is crowded and rough. Energies are electronic, with no zero-point energy unless they say so. The slab is Ru64, with its lowest 32 atoms held, in a cell of 1.02 nm² by 25 Å, with a dipole correction. Its k-mesh is 2×2 shifted for structures and 3×3 shifted for energies, which are extrapolated from a Gaussian smearing of 0.2 eV. Each energy had a search for lower electronic states. rev-vdW-DF2's also tested for a magnet, and the other methods have spin only where it found one. Free molecules and solids were relaxed in rev-vdW-DF2 too, in cells and meshes of their own, and each method has one cutoff for them and the slab. Atoms count as bonded within 1.22 times the sum of their covalent radii plus 0.1 Å, and hollows of different stacking aren't told apart. Wavenumbers are with the slab held still, so by the reduced mass the stretch of a bond to one of its atoms is too low, by up to about half where that atom is much the lighter.", "search": "The learned potential PET-MAD relaxed 64 starts, which were made by docking it at random sites. It then tried 32 changes to the lowest. Another learned potential relaxed 96 more starts. DFT relaxed 3 of the proposed structures.", "known_errors": ["Against 9 binding energies of H, O and small molecules on Ru, Rh and Ir, derived from measurements, the mean absolute error was 0.33 eV (29% of the mean size) in rev-vdW-DF2, 0.49 (43%) in r²SCAN+rVV10, 0.33 (29%) in optB88-vdW and 0.29 (25%) in RPBE. In rev-vdW-DF2, all of them were too strong. RPBE's error is mostly that of NH₃ and two alkanes, which it binds too weakly or not at all. In rev-vdW-DF2, 7 differences between them of over 0.2 eV (0.61 on average) were 25% off, and 100% had the right sign. So rev-vdW-DF2 missed our pass mark (0.2 eV and 25%, with differences under 50% off and 85% right in sign). Trends between faces are barely tested. No measured case had a halogen, a precursor or a large ligand, or was on Mo or a compound.", "A random 75 early fragments were searched again, about three times as hard and from another seed. In rev-vdW-DF2 that found a state over 0.1 eV lower (3% of a mean formation energy) in 6 of them, by at most 0.8 eV. The larger ones among them had had about 50 to 65 starts on PET-MAD, where later ones have 112."], "first_starts_that_became_something_else_on_PET-MAD": {"CH3C(C)C(CH3)O* + C*": 3, "CH3C(C)O* + CH3CC*": 3, "CH3C(C)C(CH3)OC*": 3, "CH3C(C)CC(CH3)O*": 2, "others": 6}, "formation_energy_eV": {"reaction": "6 CH4(g) + H2O(g) → CH3C(C)C(C)(CH3)O* + 10 H2(g)", "rev-vdW-DF2": 5.09, "r²SCAN+rVV10": 5.63, "optB88-vdW": 5.19, "RPBE": 7.58, "range": "2.49 eV, 42% of their mean size (0.54 eV without RPBE)", "signs": "agree"}, "in_rev-vdW-DF2": {"bonded": "C to 3 Ru (×2); C to 1 Ru; O to 2 Ru", "bonds_to_the_slab_Å": {"C1–Ru(s)": [1.96, 2.02, 2.14], "C2–Ru(s)": [2.29], "C8–Ru(s)": [1.96, 2.02, 2.1], "O13–Ru(s)": [2.12, 2.19]}, "own_bonds_Å": {"C1–C2": 1.41, "C2–C3": 1.5, "C2–C7": 1.53, "C7–C8": 1.52, "C7–C9": 1.5, "C7–O13": 1.49}, "bader_charge_e": -1.33, "bader_charges_e": {"C1": -0.47, "C2": -0.07, "C3": 0.04, "C7": 0.43, "C8": -0.53, "C9": 0.03, "O13": -0.89}, "work_function_eV": {"clean": 5.3, "with_it": 4.55}, "d_band_centre_of_the_bonded_atoms_when_clean_eV": -1.46, "largest_move_of_a_slab_atom_Å": 0.2, "wavenumbers_cm-1": "122 129 151 226 229 236 271 301 334 349 449 464 487 545 558 596 619 709 782 929 966 999 1036 1071 1142 1224 1342 1345 1354 1414 1420 1430 1434 2915 2949 2977 3003 3022 3028", "poses_and_their_eV_above_it_on_the_structures_mesh": [["C to 3 Ru (×2); C to 1 Ru; O to 2 Ru", 0.0], ["C to 3 Ru (×2); C to 1 Ru; O to 1 Ru", 0.12]], "structure_Å": "C1 0.00 0.00 1.31; C2 -0.82 -0.66 2.25; C3 -1.74 0.02 3.22; H4 -1.25 0.09 4.22; H5 -1.97 1.04 2.88; H6 -2.68 -0.53 3.34; C7 -0.54 -2.15 2.37; C8 -1.44 -2.64 1.24; C9 -0.63 -2.82 3.72; H10 -1.64 -2.68 4.15; H11 0.12 -2.38 4.41; H12 -0.44 -3.89 3.61; O13 0.79 -2.42 1.78; Ru(s) -1.49 -0.90 0.07; Ru(s) 1.33 -1.01 0.19; Ru(s) -0.08 1.50 0.06; Ru(s) 0.02 -3.38 0.05; Ru(s) -2.86 -3.34 0.10"}, "run_times": ["a search for a fragment's poses with the learned potential PET-MAD (77 atoms): 354 s on 16 vCPUs (AMD EPYC).", "relaxations with a learned potential, and not DFT (77 atoms): 14 s on one shared H100.", "rev-vdW-DF2 relaxation of a slab, 4 runs (64 to 77 atoms): 29 to 132 s each on 16 vCPUs (AMD EPYC).", "rev-vdW-DF2 single point on a slab, with a search for lower electronic states, 3 runs (64 to 77 atoms): 18 to 319 s each on 16 vCPUs (AMD EPYC).", "r²SCAN+rVV10 single point on a slab, with a search for lower electronic states, 2 runs (64 to 77 atoms): 115 to 181 s each on 16 vCPUs (AMD EPYC).", "optB88-vdW single point on a slab, with a search for lower electronic states, 2 runs (64 to 77 atoms): 35 to 52 s each on 16 vCPUs (AMD EPYC).", "RPBE single point on a slab, with a search for lower electronic states, 2 runs (64 to 77 atoms): 31 to 56 s each on 16 vCPUs (AMD EPYC).", "rev-vdW-DF2 force constants of an adsorbate by finite differences in the DFT code, 3 runs (77 atoms): 320 to 419 s each on 16 vCPUs (AMD EPYC)."]}